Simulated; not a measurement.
{"formula": "BaAuCrTe3", "space_group": "P2_1/m", "property": "refractive index and optical absorption", "method": {"name": "r²SCAN+rVV10 by independent particles, moved to HSE06's gap, without excitons, local fields, phonons or spin–orbit coupling", "program": "dft", "known_error": "Our tests don't cover a spectrum that fails its checks."}, "notes": ["HSE06 can open a false gap in a magnetic chalcogenide, pnictide or intermetallic compound of V, Cr, Fe, Co or Ni that is really a metal, or make a real gap far too wide: in one of our tests three times the measured one.", "The remaining notes are on the crystal's structure and ground state.", "r²SCAN+rVV10 can choose the wrong magnetic order, or give one to a crystal that really has none."], "caution": "Some of these results are doubtful; see the notes after them.", "values": {"refractive_index_at_589_nm": null, "onset_of_direct_absorption_at_1_per_μm_eV": null}, "structure": {"cell": {"a": 8.32, "b": 4.314, "c": 9.937, "beta": 104.52}, "sites": [["Ba", "2e", 0.2059, 0.25, 0.2767], ["Au", "2e", 0.0689, 0.25, 0.5876], ["Cr", "2e", 0.6671, 0.25, 0.147], ["Te", "2e", 0.1197, 0.25, 0.8751], ["Te", "2e", 0.5507, 0.25, 0.8644], ["Te", "2e", 0.7158, 0.25, 0.4375]], "relaxed_in": "r²SCAN+rVV10", "starting_structure": "a calculated one from the Open Quantum Materials Database"}, "ground_state": {"method": "r²SCAN+rVV10", "program": "dft", "energy_above_hull_meV_per_atom": 58, "magnetic_order": "antiferromagnetic", "kind_of_order_is_decided_in_this_method": false}, "notes_on_the_results": {"notes": ["The unshifted direct gap is under 0.15 eV. The dipoles grow as one over that gap, and a shift doesn't shrink them, so the absorption near the edge can be far too high. So none of the figures in these notes is given as a value.", "Optical spectrum by independent particles, in the DFT code with r²SCAN+rVV10, without excitons, local fields, phonons or spin–orbit coupling. Every transition is moved up by 0.30 eV, which makes the least direct gap 0.39 eV, as in HSE06. That is also its band gap, to within 0.02 eV.", "The transition across r²SCAN+rVV10's least direct gap is forbidden or nearly so: its Kane energy 2|p|²/m is under 0.01 eV. The first one at that point whose mean Kane energy is 1 eV or more lies 1.67 eV higher.", "Averaged over polarisations, absorption reaches 1 per μm (10⁴ cm⁻¹) at 0.54 eV, which is 0.16 eV above the band gap of 0.38 eV, and 10 per μm at 1.41 eV. At 589 nm (2.10 eV) it is 27 per μm.", "Some polarisation reaches 1 per μm at 0.41 eV, and at 1.13 eV all of them do, a spread of 0.71 eV. The first polarisation lies along b and the last at 24° from a, 90° apart.", "Up to 7 eV, the mean ε₂, smoothed by 0.1 eV, has a peak of 11 at 3.4 eV.", "With the ions held, the mean permittivity is 13.22 in the static limit, for a long-wave index of 3.64 and a birefringence of 0.586. At 589 nm the mean refractive index is 3.70 (3.42 along b, 3.57 at 23° from c and 4.08 at 37° from a), with a birefringence of 0.659. That photon's energy lies above the direct gap, so the index there is the real part of a complex one, and can change fast with the wavelength. The mean index doesn't rise from 656 nm to 486, where it is 3.62 and 3.37, so it has no Abbe number.", "Sunlight (AM1.5G) offers 67.2 mA/cm² above the band gap of 0.38 eV, of which a film 500 nm thick on a mirror, with no reflection at its front, absorbs 63.0. With only the radiative loss of a perfect absorber with that gap, the film's efficiency would be 7.9%.", "The shift exceeds the gap that it corrects, so the strength of the absorption near the edge is uncertain. In a magnet one shift for all transitions is crude, and those within an ion's own shell, which colour many such crystals, are missing. If p, d or f levels of Au and Te form a band edge, spin–orbit coupling mixes them, which can brighten a weak or forbidden transition, though not one that parity forbids, and can shrink the spread between polarisations.", "The remaining notes are on the crystal's structure and ground state.", "The magnetic order is undecided, since the lowest states are too close to rank with confidence.", "Calculated moments can open a gap as narrow as this crystal's in one that is really a metal, as r²SCAN's do in TaSe₂, though a real gap may also be wider."]}, "run_times": {"this_property": ["HSE06 single point with band energies, 4 runs (24 atoms, 15 k-points, spin-polarised): from 74 s (bands at 7 k-points) to 1.8 min (bands at 9 k-points) on 32 vCPUs (AMD EPYC), summing to 5.8 min.", "PBEsol+U single point, 6 runs (24 atoms, 6 k-points, spin-polarised): 17 to 30 s each on 4 vCPUs (AMD EPYC), summing to 2.4 min.", "PBEsol+U search for the lowest filling of the orbitals (24 atoms, 6 k-points, spin-polarised, light settings): 30 s on 4 vCPUs (AMD EPYC).", "r²SCAN+rVV10 single point with independent-particle optics (24 atoms, 144 k-points, 72-point k-mesh for the optics, 344 bands, k·p interpolation between the k-points, spin-polarised): 3.4 min on 16 vCPUs (AMD EPYC).", "r²SCAN+rVV10 single point with independent-particle optics (24 atoms, 144 k-points, 1 k-point for the optics, 71 empty bands, spin-polarised): 2.2 min on 16 vCPUs (AMD EPYC).", "Together these used 4.8 vCPU-hours."]}}